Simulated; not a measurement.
{"formula": "Cu5Sn2Te7", "space_group": "C2", "property": "electric field gradients and quadrupole couplings", "method": {"name": "r²SCAN+rVV10", "program": "dft", "known_error": "In our tests on 74 crystals, 83 quadrupole couplings of various elements lay typically 10% from the measured ones, and within 25% four times in five, though small ones can be far off."}, "notes": ["The gradients are for atoms at rest. Vzz is the tensor's principal value of largest size. A coupling is the size of eQVzz/h, for the isotope's tabulated quadrupole moment Q (Stone, IAEA, INDC(NDS)-0833, 2021). A site's number counts its element's sites in the structure's order.", "Spin–orbit coupling is left out, which can move the gradients at and beside Sn and Te. In our tests it moved some heavy elements' by next to nothing, and Bi's in Bi₂Se₃ by over half.", "At Sn, Te1, Te2, Te3 and Te4, a coarser mesh of k-points may change the gradient by up to a quarter, or by 0.04 × 10²¹ V/m² where it is small."], "caution": "Some of these results are doubtful; see the notes after them.", "values": {"sites": {"Cu1": {"Vzz_1e21_V_per_m2": 0.99, "asymmetry": 0.09, "Vzz_axis": "at 41° to its shortest bond (to Te)", "isotope": "63Cu", "quadrupole_coupling_size_MHz": 5.26, "highest_NQR_line_MHz": 2.63}, "Cu2": {"Vzz_1e21_V_per_m2": 0.98, "asymmetry": 0.59, "Vzz_axis": "towards a neighbouring Te", "isotope": "63Cu", "quadrupole_coupling_size_MHz": 5.23, "highest_NQR_line_MHz": 2.76}, "Cu3": {"Vzz_1e21_V_per_m2": -0.73, "asymmetry": 0.2, "Vzz_axis": "at 46° to its shortest bond (to Te)", "isotope": "63Cu", "quadrupole_coupling_size_MHz": 3.9, "highest_NQR_line_MHz": 1.96}, "Sn": {"Vzz_1e21_V_per_m2": 7.09, "asymmetry": 0.02}, "Te1": {"Vzz_1e21_V_per_m2": -34.9, "asymmetry": 0.49}, "Te2": {"Vzz_1e21_V_per_m2": 41.5, "asymmetry": 0.02}, "Te3": {"Vzz_1e21_V_per_m2": 40.9, "asymmetry": 0.08}, "Te4": {"Vzz_1e21_V_per_m2": 40.9, "asymmetry": 0.08}}}, "structure": {"cell": {"a": 13.514, "b": 6.038, "c": 9.554, "beta": 98.12}, "sites": [["Cu", "2a", 0, 0, 0], ["Cu", "4c", 0.1458, 0.0044, 0.4257], ["Cu", "4c", 0.2145, 0.5006, 0.1419], ["Sn", "4c", 0.0739, 0.4892, 0.7233], ["Te", "2b", 0, 0.7851, 0.5], ["Te", "4c", 0.0832, 0.2317, 0.2074], ["Te", "4c", 0.1482, 0.7694, 0.9451], ["Te", "4c", 0.2249, 0.2293, 0.6378]], "relaxed_in": "r²SCAN+rVV10", "starting_structure": "a calculated one from the Materials Project"}, "ground_state": {"method": "r²SCAN+rVV10", "program": "dft", "energy_above_hull_meV_per_atom": 0, "magnetic_order": "none"}, "notes_on_the_results": {"notes": ["At Cu1, a coarser mesh of k-points changes the gradient by 14%.", "At Cu2, a coarser mesh of k-points changes the gradient by 10%.", "At Cu3, a coarser mesh of k-points changes the gradient by 18%.", "By Löwdin's projections, Cu1's d orbitals hold 9.79 electrons, and dxy + dx²−y² − (dxz + dyz)/2 − dz² is +0.03, with z along the axis of Vzz; Cu2's d orbitals hold 9.80 electrons, and dxy + dx²−y² − (dxz + dyz)/2 − dz² is 0.00, with z along the axis of Vzz; Cu3's d orbitals hold 9.79 electrons, and dxy + dx²−y² − (dxz + dyz)/2 − dz² is −0.02, with z along the axis of Vzz. These counts move charge from anions to cations, so they compare only between sites with like neighbours, and to about 0.03 electron. A positive imbalance makes Vzz more positive, but uneven p orbitals, which aren't counted, often outweigh it."]}, "run_times": {"this_property": ["r²SCAN+rVV10 single point with electric field gradients, 2 runs (14 atoms): 43 s (240 k-points) and 78 s (576 k-points) on 16 vCPUs (AMD EPYC).", "r²SCAN+rVV10 single point (14 atoms, 240 k-points): 56 s on 16 vCPUs (AMD EPYC).", "Together these used 47 vCPU-minutes."]}}